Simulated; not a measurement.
{"formula": "CsTmZnTe3", "space_group": "Cmcm", "property": "surface energy and band edges", "of": {"face": "(0 1 0)", "termination": "Cs, with 2 Te at 2.23 Å beneath it as cut"}, "method": {"name": "r²SCAN+rVV10 on a slab, with HSE06 for the band edges that are marked so", "program": "our DFT code", "known_error": "In our tests on ten faces, ionisation energies were on average 0.4 eV off in HSE06 and 0.8 in r²SCAN, and up to 1.1 and 1.7 too low (MgO), and seven faces' affinities 0.3 and 0.4 eV off on average, and up to 0.9 and 1.2; the surface energy is untested."}, "notes": ["The cut isn't flat, but goes round some atoms.", "The cut breaks 16.0 Cs–Te (3.81 to 4.07 Å) bonds per nm², for the two new faces together.", "The band edges leave out the 4f levels of Tm, which may really lie in the gap and set the ionisation energy or the affinity.", "The slab is bare and stoichiometric. A learned potential (PET-OMat) chose its cut and starting positions, from which r²SCAN+rVV10 relaxed it, with its middle held. A reconstruction may have been missed.", "The remaining notes are on the crystal's structure and ground state.", "Tm is calculated as trivalent, with its 4f electrons held in the core, so their moment and levels are left out. Its PAW file is pslibrary's, regenerated with an added f projector that was set by agreement with VASP.", "Tm's empty 4f level may really lie below the conduction band, and narrow the gap.", "The gap in r²SCAN+rVV10 is typically 20 to 30% too narrow, by our tests.", "With spin–orbit coupling a gap in r²SCAN+rVV10 is usually too narrow, so it needn't be nearer the real one than the gap without.", "The ground state's values with spin–orbit coupling are our DFT code's without it, plus the changes that VASP finds in r²SCAN, since our DFT code can't add it with our PAW files that hold 4f electrons in the core."], "caution": "The crystal's structure or ground state is in some doubt; see the notes after the results.", "structure": {"cell": {"a": 4.346, "b": 16.742, "c": 11.509}, "sites": [["Cs", "4c", 0, 0.2549, 0.25], ["Tm", "4a", 0, 0, 0], ["Zn", "4c", 0, 0.5401, 0.25], ["Te", "4c", 0, 0.9419, 0.25], ["Te", "8f", 0, 0.3784, 0.5547]], "relaxed_in": "r²SCAN+rVV10", "starting_structure": "a measured one from the Crystallography Open Database", "slab": {"atoms": 36, "thickness_A": 25.1, "surface_cell": {"a": 4.35, "b": 11.51, "gamma": 90.0}}}, "values": {"surface_energy_J_per_m2": 0.32, "ionisation_energy_eV": 2.74, "electron_affinity_eV": 1.02, "ionisation_energy_hse06_eV": 2.96, "electron_affinity_hse06_eV": 0.87, "gap_at_face_eV": 1.72, "tensile_surface_stress_averaged_over_directions_N_per_m": -0.1, "outer_atoms_move_out_from_slab_middle_A": {"Cs": -0.37}}, "ground_state": {"method": "r²SCAN+rVV10", "program": "our DFT code", "energy_above_hull_meV_per_atom": 0, "magnetic_order_without_4f_moments": "none"}, "notes_on_the_results": {"notes": ["The values leave out spin–orbit coupling, which takes the crystal's gap from 1.72 to 1.48 eV, and can move both band edges.", "Another cut of this face gives 0.3 J/m².", "The remaining notes are on the crystal's structure and ground state.", "The ground state's band edges weren't searched for again with spin–orbit coupling, so its gap with that may be too wide."]}, "run_times": {"this_property": ["The learned potential PET-OMat, first guess at the structure, which DFT may not use (12 atoms): 14 s on 4 vCPUs (AMD EPYC).", "The learned potential PET-OMat, screening and relaxations of candidate slabs, 3 runs (at most 128 atoms): from 34 s (1 face) to 4.8 min (15 faces) on 16 vCPUs, summing to 6.6 min.", "Our DFT code, r²SCAN+rVV10 relaxation in a fixed cell (48 atoms, 4 k-points, cell with vacuum, 6 steps): 45 s on 16 vCPUs (AMD EPYC).", "Our DFT code, r²SCAN+rVV10 relaxation in a fixed cell (24 atoms, 8 k-points, cell with vacuum, 5 steps): 69 s on 4 vCPUs (AMD EPYC 9R45).", "Our DFT code, r²SCAN+rVV10 relaxation in a fixed cell (36 atoms, 4 k-points, cell with vacuum, 5 steps): 5 s on one H100 GPU.", "Our DFT code, r²SCAN+rVV10 single point, 3 runs: from 7 s (24 atoms, 18 k-points) to 41 s (48 atoms, 6 k-points, cell with vacuum) on 16 vCPUs, summing to 64 s.", "Our DFT code, r²SCAN+rVV10 single point, 3 runs: from 9 s (12 atoms, 30 k-points) to 55 s (24 atoms, 10 k-points, cell with vacuum) on 4 vCPUs, summing to 75 s.", "Our DFT code, r²SCAN+rVV10 relaxation in a fixed cell, 5 runs (cell with vacuum): from 28 s (36 atoms, 8 k-points, 2 steps) to 73 s (72 atoms, 4 k-points, 5 steps) on 16 vCPUs (AMD EPYC), summing to 3.9 min.", "Our DFT code, r²SCAN+rVV10 single point, 8 runs: from 13 s (24 atoms, 30 k-points) to 48 s (72 atoms, 6 k-points, cell with vacuum) on 16 vCPUs (AMD EPYC), summing to 4.1 min.", "Our DFT code, r²SCAN+rVV10 single point, 2 runs (24 atoms, cell with vacuum): 30 s (3 k-points) and 32 s (6 k-points) on 4 vCPUs (AMD EPYC).", "Our DFT code, r²SCAN+rVV10 single point with band energies, 4 runs (cell with vacuum): from 61 s (36 atoms, 10 k-points, bands at 21 k-points) to 2.5 min (48 atoms, 10 k-points, bands at 21 k-points) on 16 vCPUs (AMD EPYC), summing to 7.9 min.", "Our DFT code, r²SCAN+rVV10 single point with band energies, 2 runs (12 atoms, bands at 1 k-point): 13 s (20 k-points) and 14 s (24 k-points) on 4 vCPUs (AMD EPYC).", "Our DFT code, HSE06 single point with band energies (12 atoms, 24 k-points, bands at 1 k-point): 3.0 min on 16 vCPUs (AMD EPYC).", "Our DFT code, HSE06 single point (48 atoms, 4 k-points, cell with vacuum): 53 min on 32 vCPUs (AMD EPYC).", "Our DFT code, HSE06 single point, 3 runs (cell with vacuum): from 5.9 min (24 atoms, 3 k-points) to 59 min (36 atoms, 3 k-points) on 16 vCPUs (AMD EPYC), summing to 74 min.", "Together these used 55 vCPU-hours and 5 s of an H100.", "These runs were for 4 cuts of its faces together."]}}